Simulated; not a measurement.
{"formula": "Sn5(BF4)F9", "space_group": "P2_1/c", "property": "relaxed structure and formation energy", "method": {"name": "r²SCAN+rVV10", "program": "dft", "known_error": "On layered crystals in our tests, it missed measured formation enthalpies by 0.08 eV per atom and volumes by 1.9% on average; but in 131 F-rich crystals, r²SCAN+rVV10, mostly without a U, made every volume smaller than the measured one, by 6% on average. Its competing phases and elements may have used any of our builds. Put on one zero, their energies agreed within 0.13 meV per atom in nine of ten, but about one magnetic run in fifty ended in another state."}, "notes": ["The values with spin–orbit coupling rest on a further run, with no atom moved. All the others leave it out.", "The hull is built from a list of measured and predicted phases of these elements, in the same method. Most of those were relaxed by a learned potential and then loosely by DFT, which in a few left the potential's cell as it was.", "A label such as Sn1 counts that element's sites, in the structure's order.", "Our list of phases has no other structure of this formula, so none was compared.", "The gap of a halide in r²SCAN+rVV10 is typically 25 to 35% too narrow, by our tests."], "caution": "Some of these results are doubtful; see the notes after them.", "structure": {"cell": {"a": 13.453, "b": 7.546, "c": 13.801, "beta": 119.36}, "sites": [["Sn", "4e", 0.0517, 0.109, 0.3423], ["Sn", "4e", 0.1251, 0.5961, 0.5054], ["Sn", "4e", 0.2348, 0.084, 0.6811], ["Sn", "4e", 0.2982, 0.6096, 0.8183], ["Sn", "4e", 0.3791, 0.16, 0.9984], ["B", "4e", 0.4237, 0.6989, 0.1328], ["F", "4e", 0.0132, 0.1396, 0.9541], ["F", "4e", 0.078, 0.0908, 0.6834], ["F", "4e", 0.1179, 0.0162, 0.5026], ["F", "4e", 0.1452, 0.6229, 0.8242], ["F", "4e", 0.1934, 0.0307, 0.1639], ["F", "4e", 0.2017, 0.6952, 0.176], ["F", "4e", 0.2266, 0.1545, 0.0014], ["F", "4e", 0.2713, 0.1677, 0.3666], ["F", "4e", 0.3038, 0.5249, 0.3711], ["F", "4e", 0.3645, 0.6373, 0.6088], ["F", "4e", 0.3555, 0.5749, 0.0509], ["F", "4e", 0.445, 0.6388, 0.2362], ["F", "4e", 0.4741, 0.2244, 0.3688]], "relaxed_in": "r²SCAN+rVV10", "before_relaxation": {"source": "a calculated one from the Materials Project", "space_group": "P2_1/c", "cell": {"a": 13.972, "b": 7.772, "c": 14.535, "beta": 119.08}, "sites": [["Sn", "4e", 0.0567, 0.1018, 0.3523], ["Sn", "4e", 0.1308, 0.5922, 0.5196], ["Sn", "4e", 0.2311, 0.0813, 0.6835], ["Sn", "4e", 0.2896, 0.6169, 0.8219], ["Sn", "4e", 0.3759, 0.1657, 0.9938], ["B", "4e", 0.4373, 0.6874, 0.1391], ["F", "4e", 0.0164, 0.1331, 0.9541], ["F", "4e", 0.0742, 0.0929, 0.6807], ["F", "4e", 0.1249, 0.009, 0.5073], ["F", "4e", 0.1376, 0.6327, 0.8253], ["F", "4e", 0.1989, 0.0314, 0.1744], ["F", "4e", 0.2, 0.6954, 0.1817], ["F", "4e", 0.2359, 0.1431, 0.0121], ["F", "4e", 0.265, 0.1548, 0.376], ["F", "4e", 0.3028, 0.5088, 0.3652], ["F", "4e", 0.3762, 0.6616, 0.5873], ["F", "4e", 0.3843, 0.5422, 0.0746], ["F", "4e", 0.4413, 0.6691, 0.2373], ["F", "4e", 0.4554, 0.202, 0.3477]]}}, "values": {"formation_energy_eV_per_atom": -2.598, "energy_above_hull_meV_per_atom": 0, "cohesive_energy_eV_per_atom": 4.45, "band_gap_eV": 4.21, "gap_is_direct": false, "least_direct_gap_eV": 4.23, "density_g_per_cm3": 4.63, "volume_Å3_per_atom": 16.07, "magnetic_order": "none", "formation_energy_with_spin_orbit_eV_per_atom": -2.589, "band_gap_with_spin_orbit_eV": 4.18, "least_direct_gap_with_spin_orbit_eV": 4.2, "dimensions_of_bonding": 2, "is_polar": false, "nearest_neighbours_Å": {"B–F": 1.39, "Sn–F": 2.06}, "neighbours": {"Sn1": "6 F (3 at 2.06 to 2.24 and 3 at 2.65 to 2.91 Å) [2 more F at 3.23 to 3.29 Å]", "Sn2": "6 F at 2.14 to 2.83 Å [1 more F at 3.17 Å]", "Sn3": "4 F at 2.13 to 2.45 Å [SnF₄, all to one side, with angles of 71 to 142°]", "Sn4": "6 F (4 at 2.10 to 2.28 and 2 at 2.84 to 2.92 Å) [2 more F at 3.29 to 3.31 Å]", "Sn5": "5 F (3 at 2.07 to 2.12 and 2 at 2.77 to 2.80 Å) [SnF₃ trigonal pyramid; 2 more F at 3.25 to 3.26 Å]", "B": "4 F at 1.39 to 1.42 Å", "F1 and F6": "3 Sn (2 at 2.15 to 2.28 and 1 at 2.59 to 2.65 Å, the nearest two 109 to 126° apart)", "F2, F3, F4 and F5": "2 Sn at 2.06 to 2.24 Å (122 to 144° apart)", "F7": "2 Sn at 2.07 and 2.35 Å (128° apart)", "F8": "3 Sn (1 at 2.12, 1 at 2.28 and 1 at 2.84 Å, the nearest two 132° apart)", "F9": "3 Sn (1 at 2.08, 1 at 2.45 and 1 at 2.84 Å, the nearest two 117° apart)", "F10": "1 B at 1.42 Å and 2 Sn at 2.77 and 2.83 Å", "F11 and F12": "1 B at 1.39 to 1.41 Å", "F13": "1 B at 1.40 Å and 1 Sn at 2.80 Å (B–F–Sn 144°)"}, "shortest_distances_of_other_pairs_Å": {"Sn–Sn": 3.6}, "lowest_mixture_of_other_formulas": [{"formula": "Sn3(BF4)F5", "space_group": "P2_1/c", "share_of_atoms": 0.684, "formation_energy_eV_per_atom": -2.669, "structure_is_from": "the Materials Project"}, {"formula": "SnF2", "space_group": "Pbcn", "share_of_atoms": 0.316, "formation_energy_eV_per_atom": -2.446, "structure_is_from": "our own calculations"}], "energy_above_that_mixture_meV_per_atom": 0}, "measured": ["Measured: volume 16.84 Å³/atom (diffraction)."], "notes_on_the_results": {"notes": ["DFT reaches this structure both by itself and after a learned potential has taken the relaxation's first steps. No distortion of lower symmetry was looked for, except any that an order of spins or orbitals brings, so the crystal may be unstable against one.", "The crystal's relaxation moved far from the starting structure.", "Through its 4 to 6 F, each Sn shares edges with 1 to 4 Sn, and corners with 2 to 4 Sn (Sn–F–Sn 117 to 144°) and 0 to 2 B. Through its 4 F, B shares corners with 4 Sn.", "The strongest bonds, judged by their lengths, form layers and separate BF₄ groups, and the shortest contact between those is F–F at 2.75 Å.", "The formation energy is relative to grey Sn, α-rhombohedral B and F₂ molecules.", "The SnF₂ in the mixture lies 5 meV per atom below a measured form, which is in space group C2/c (COD 1523455).", "No moments survive from a start with parallel spins.", "The band gap is indirect, from a point near k = (0.1, 0.03, −0.32) to a point near k = (0.22, 0.04, 0.19). At their nearest, the two edges' k-points lie 0.15 Å⁻¹ apart. The least direct gap lies at a point near k = (0.07, 0.04, 0.24). Here k is in the reciprocal axes of the conventional cell."]}, "run_times": {"relaxation_and_ground_state": ["The learned potential PET-MAD, first guess at the structure, which DFT may not use (76 atoms): 30 s on 4 vCPUs (Intel Xeon).", "r²SCAN+rVV10 single point, 3 runs (76 atoms, 9 k-points): from 15 s to 22 s (spin-polarised) on 16 vCPUs (AMD EPYC), summing to 57 s.", "r²SCAN+rVV10 relaxation, 4 runs (76 atoms): from 34 s (9 k-points, 6 steps) to 51 s (9 k-points, 11 steps) on 16 vCPUs (AMD EPYC), summing to 2.8 min.", "r²SCAN+rVV10 single point with band energies, 3 runs (76 atoms, 9 k-points): from 52 s (bands at 45 k-points) to 73 s (bands at 52 k-points) on 16 vCPUs (AMD EPYC), summing to 3.0 min.", "r²SCAN+rVV10+SOC single point with band energies (76 atoms, 9 k-points, bands at 15 k-points): 1.9 min on 16 vCPUs (AMD EPYC).", "Together these used 2.3 vCPU-hours."]}}